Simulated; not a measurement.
{"defect": "interstitial H", "place": "3.5 Å into the amorphous SiO₂ from interface 2, amorphous La₂O₃ over amorphous SiO₂", "stack": "amorphous La₂O₃ on amorphous SiO₂", "series": ["interstitial H in a stack of amorphous La₂O₃ on amorphous SiO₂, by its depth at interface 2, amorphous La₂O₃ over amorphous SiO₂"], "model": "The clean cell has 195 atoms and is 11.0 × 11.0 Å in the plane. It repeats 13 Å of amorphous La₂O₃ and 13 Å of amorphous SiO₂, with no vacuum. The periodic stack has 13 Å of amorphous La₂O₃ and 13 Å of amorphous SiO₂, with two abrupt interfaces and no hydrogen. Both glasses were melted and quenched together, with walls to keep their cations from mixing, on the learned potential NEP89, and then annealed on the learned potential PET-MAD, while a restraint kept the layers from polarising along the normal. This one was chosen from 8 that r²SCAN relaxed, by their energies, gaps, built-in fields and odd coordinations. r²SCAN aged it by keeping whichever of 280 local disturbances lowered it, and relaxed its atoms and its period at a fixed area. It is one model of many possible local structures.", "method": "Plane-wave PAW DFT in our DFT code, with waves that fade out about a cutoff of 510 eV and end at 561, the one k-point (¼, ¼, ¼) and 0.01 eV of Gaussian smearing. The meta-GGA r²SCAN and the screened hybrid HSE06 each relaxed all the atoms, at a fixed lattice. The learned potential PET-MAD, which knows no charge, relaxed 74 starts near this site and proposed 32 forms. Rough neutral single points, and then the relaxed states' orbitals, suggested which charges could be stable with the Fermi level between about -1.6 and 5.3 eV on HSE06's scale below. No charge past ±4 was tried, nor past ±2 in a cell that differs from the clean one only by an O atom or an added H. r²SCAN relaxed the likeliest forms, and some that were built by rule, with the charge +1, 0 or −1. In each charge that it held, it also relaxed any new form among the lowest two that another learned potential found from those forms and 32 or more distortions. That search had two rounds, whose starts and forms are counted together, repeats included. The second had more and other distortions, and handed up to twice as many forms to r²SCAN. HSE06 relaxed the lowest of them and further starts, with the charge +1, 0 or −1. Each charge's lowest state was then solved again, in every functional, with a free spin and a search for lower electronic states. A charge counts only if it stays at the defect. Its periodic images are removed by this study's own solution of Komsa and Pasquarello's model, with a Gaussian charge and a fitted dipole between layers of calculated permittivity, lined up at the far atoms. As a check, HSE06 relaxed each state again in a cell of twice the area, without that search. A layer's band edges are calculated apart, in the same functional on a k-mesh, and lined up by the potential at its inner atoms. They are the bulk material's, and lack a thin layer's confinement, though a monolayer's are those of the lone sheet. A crystal's have r²SCAN's shift from spin–orbit coupling, which nothing else has, and a glass's lie in the tails of its bands. No energy has vibrations or temperature.", "known_errors": "Against 10 measured levels of dangling bonds at Si and SiC under SiO₂, HSE06 was 0.58 eV off on average (28% of the gap). That failed our check, as it did no better between like cases than predicting no change. On Si its +1/0 levels were on average 0.31 eV too low (28%), and its 0/−1 levels 0.13 eV too high (12%). On SiC those of a C adatom over a second-layer C, which may not be the measured centre, were 2.01 eV too high (62%). Against 46 measured levels of main-group defects in bulk crystals, placed in the middle of such stacks' channels, HSE06 gave a value for 43, and was 0.13 eV off on average (7% of the gap). That missed our marks, but beat predicting no change between like cases. Against 24 measured levels of transition metals placed likewise, HSE06 was 0.18 eV off on average (13% of the gap). That passed our check. Against 9 measured levels in insulators, which are less surely assigned, HSE06 gave a value for 7, and was 0.54 eV off on average (8% of the insulator's calculated gap), mostly too low. That missed our marks, but beat predicting no change between like cases. Against 36 measured valence offsets at insulators, HSE06 was 0.73 eV off on average (36% of their size), mostly too low. That missed our marks, but beat predicting no change between like cases. HSE06's isotropic hyperfine couplings were a median of 22% from 9 measured ones. That missed our marks, but beat predicting no change between like cases. A 4×4 k-mesh moved r²SCAN's formation energies of seven defects by up to 0.03 eV (about 1%) in a stack on Si that is 12 Å wide, and a Si vacancy's by 0.18 eV (about 5%) in one of 11 Å. The search for forms had one round unless the method says two, and it can miss a lower one, above all in a glass. After one round, a harder search put some charge over 0.1 eV lower in r²SCAN in 18 of 70 random defects, by 0.55 eV on average (19% of those formation energies) and up to 1.3. After two, a third round did so in 8 of 50 others, by 0.47 eV on average (23% of those formation energies) and up to 1.0. A state with fewer than two unpaired electrons had our DFT code's light search for lower electronic states, and its standard one lowered none of 180 such states. In 139 defects, VASP's r²SCAN levels on the same structures differed by 0.02 eV on average (0.8% of the first layer's HSE06 gap).", "notes": ["In HSE06 these atoms have left their sites in the clean stack, by up to 2.5 Å: in charge +1, O83 and O86. The energies and levels of such a charge include that rearrangement.", "The defect may have further levels in its own layer's wider gap, since a charge whose orbital lies in the bands of amorphous La₂O₃ can't be kept on it here.", "In charge −1 it lies 5.5 Å into the amorphous SiO₂ from interface 2, amorphous La₂O₃ over amorphous SiO₂.", "At a level outside the gap of amorphous La₂O₃, one of the two charges would in time give its carrier to those bands. It stays at the defect here, since this thin cell's gap is wider or its own atoms hold it."], "conventions": "Edges, levels and orbitals count from each functional's own valence edge of amorphous La₂O₃, where that layer comes nearest to the defect. A formation energy has the Fermi level there, and exchanges atoms with H₂ molecules. Atoms keep their numbers in the clean stack. The near atoms' places count from the defect's centre, with z across the layers. Each is at its periodic image nearest that, so a bond may cross the cell's edge. An IAO charge is an atom's charge in our DFT code's intrinsic atomic orbitals. A distortion includes any shift of whole layers against each other, which so small a cell can exaggerate.", "band_edges_eV": {"HSE06": {"amorphous La₂O₃": {"valence": 0.0, "conduction": 4.72}, "amorphous SiO₂": {"valence": -2.2, "conduction": 5.27}}, "HISS": {"amorphous La₂O₃": {"valence": 0.0, "conduction": 5.35}, "amorphous SiO₂": {"valence": -2.49, "conduction": 6.05}}, "TASK": {"amorphous La₂O₃": {"valence": 0.0, "conduction": 4.85}, "amorphous SiO₂": {"valence": -2.26, "conduction": 6.24}}, "r²SCAN": {"amorphous La₂O₃": {"valence": 0.0, "conduction": 3.73}, "amorphous SiO₂": {"valence": -2.04, "conduction": 4.32}}}, "lowest held charges as the Fermi level rises through the gap of amorphous La₂O₃": {"HSE06": ["+1", "−1"], "HISS": ["+1", "−1"], "TASK": ["+1", "−1"], "r²SCAN": ["+1", "−1"]}, "charge_transition_levels": [{"charges": "+1/0", "eV": {"HSE06": 4.84, "HISS": 5.31, "TASK": 4.19, "r²SCAN": 3.89}, "against amorphous La₂O₃": {"over the conduction edge": ["HSE06", "r²SCAN"], "in the gap": ["HISS", "TASK"]}, "in_HSE06": {"both_charges_can_be_the_lowest": false, "mass_weighted_distortion_angstrom_root_u": 21.0, "note": "The two charges differ in their bonds, so the distortion and any relaxation energy include that rebonding, which may have a barrier.", "from the edges of amorphous La₂O₃, eV": {"over_valence": 4.84, "under_conduction": -0.12}, "from the edges of amorphous SiO₂, eV": {"over_valence": 7.04, "under_conduction": 0.43}, "eV in a cell of twice the area": 4.76}}, {"charges": "+1/−1", "eV": {"HSE06": 3.27, "HISS": 3.77, "TASK": 2.72, "r²SCAN": 2.46}, "against amorphous La₂O₃": {"in the gap": ["HSE06", "HISS", "TASK", "r²SCAN"]}, "in_HSE06": {"both_charges_can_be_the_lowest": true, "mass_weighted_distortion_angstrom_root_u": 24.6, "note": "The two charges differ in their bonds, so the distortion and any relaxation energy include that rebonding, which may have a barrier.", "from the edges of amorphous La₂O₃, eV": {"over_valence": 3.27, "under_conduction": 1.45}, "from the edges of amorphous SiO₂, eV": {"over_valence": 5.47, "under_conduction": 2.0}, "eV in a cell of twice the area": 3.25}}, {"charges": "0/−1", "eV": {"HSE06": 1.7, "HISS": 2.23, "TASK": 1.24, "r²SCAN": 1.03}, "against amorphous La₂O₃": {"in the gap": ["HSE06", "HISS", "TASK", "r²SCAN"]}, "in_HSE06": {"both_charges_can_be_the_lowest": false, "mass_weighted_distortion_angstrom_root_u": 9.6, "note": "The two charges differ in their bonds, so the distortion and any relaxation energy include that rebonding, which may have a barrier.", "from the edges of amorphous La₂O₃, eV": {"over_valence": 1.7, "under_conduction": 3.03}, "from the edges of amorphous SiO₂, eV": {"over_valence": 3.89, "under_conduction": 3.58}, "eV in a cell of twice the area": 1.74}}], "U = E(q+1) + E(q−1) − 2E(q), in eV, by q": {"0": {"HSE06": -3.15, "HISS": -3.08, "TASK": -2.95, "r²SCAN": -2.86}}, "charge_states": [{"charge": "+1", "formation_energy_eV": {"HSE06": -2.52, "HISS": -3.0, "r²SCAN": -1.61}, "in_HSE06": {"net_spin_moment_mu_B": 0, "atoms": [{"atom": "H196", "bonds_angstrom": {"O174": 0.967}, "iao_charge": 0.4}, {"atom": "La8", "bonds_angstrom": {"O132": 2.246, "O153": 2.275, "O66": 2.346, "O178": 2.564, "O168": 2.67, "O195": 2.966}, "iao_charge": 1.1, "iao_charge_in_the_clean_stack": 1.1}, {"atom": "O56", "bonds_angstrom": {"La10": 2.262, "La30": 2.297, "La22": 2.463}, "bond_angles_degrees": [105.9, 116.3, 121.5], "iao_charge": -0.71, "iao_charge_in_the_clean_stack": -0.73}, {"atom": "La9", "bonds_angstrom": {"O193": 2.267, "O86": 2.365, "O160": 2.404, "O52": 2.439, "O51": 2.45}, "iao_charge": 1.26, "iao_charge_in_the_clean_stack": 1.26}, {"atom": "O83", "bonds_angstrom": {"Si91": 1.621, "Si108": 1.706, "La30": 2.522}, "bond_angles_degrees": [88.1, 130.2, 141.6], "iao_charge": -0.87, "iao_charge_in_the_clean_stack": -0.9}, {"atom": "O182", "bonds_angstrom": {"Si121": 1.625, "Si91": 1.65}, "bond_angles_degrees": [141.5], "iao_charge": -0.92, "iao_charge_in_the_clean_stack": -0.91}, {"atom": "La10", "bonds_angstrom": {"O56": 2.262, "O87": 2.34, "O178": 2.342, "O75": 2.534, "O81": 2.737, "O195": 2.868}, "iao_charge": 1.11, "iao_charge_in_the_clean_stack": 1.1}, {"atom": "O86", "bonds_angstrom": {"La21": 2.182, "La9": 2.365, "La30": 2.442}, "bond_angles_degrees": [115.7, 118.4, 125.8], "iao_charge": -0.7, "iao_charge_in_the_clean_stack": -0.62}], "new_bonds_angstrom": {"La9–O86": 2.37, "O83–Si108": 1.71, "O174–H196": 0.97}, "broken_bonds_angstrom": {"La8–O56": 3.45, "La9–O83": 3.46, "La9–O182": 3.27, "La10–O86": 4.01, "La21–O83": 5.34, "La30–O174": 4.93, "Si108–O174": 3.66}, "largest_move_of_a_host_atom_angstrom": {"within 5 Å": 2.48, "beyond": 2.08}, "included_correction_for_periodic_images_eV": -0.03, "near_atoms_angstrom": {"O174": [0.78, 0.08, 0.08], "H196": [1.01, 1.0, -0.12], "Si91": [1.88, -0.91, 0.67], "O156": [1.56, -2.33, -0.03], "O155": [-2.69, 1.11, 0.31], "O173": [1.87, 2.21, -0.82], "O127": [0.63, -1.66, -2.44], "O83": [1.79, -0.95, 2.29], "O67": [-2.75, -1.52, -0.01], "O154": [-1.45, 1.0, 2.77], "Si117": [-3.39, -0.1, -0.48], "Si114": [-2.38, 1.77, 1.75], "Si100": [1.24, -2.84, -1.54], "O182": [3.47, -0.54, 0.47], "O179": [-1.11, 0.0, -3.54], "O147": [-3.29, 0.15, -2.07], "Si109": [2.89, 1.77, -2.03], "O149": [2.32, 0.73, -3.11], "Si108": [1.61, 0.07, 3.65], "O52": [-3.69, -1.22, 2.48], "Si121": [4.58, -0.31, -0.7], "La30": [1.75, -2.92, 3.87], "O51": [2.97, -0.26, 4.48], "La9": [5.09, -0.65, 3.3], "O86": [4.17, -2.82, 3.56], "O160": [4.85, 1.73, 3.44], "O193": [-4.56, -0.65, 5.12], "O56": [1.75, -3.22, 6.15], "La22": [-0.56, -3.88, 6.74], "La21": [-5.47, -4.52, 3.61], "O66": [1.32, -0.34, 8.45], "O87": [3.17, 4.36, 6.8], "O132": [-0.53, -2.32, 8.5], "O81": [4.38, -1.82, 7.6], "La10": [3.41, -4.34, 7.2], "O75": [-5.41, -4.44, 5.92], "O195": [0.85, -5.06, 8.29], "La8": [1.48, -2.43, 9.5], "O178": [3.33, -4.2, 9.53], "O153": [1.73, -1.11, 11.33], "O168": [-0.08, -3.89, 11.11]}}, "change of HSE06's formation energy in a cell of twice the area, eV": 0.09, "higher_forms_without_the_electronic_search": {"r²SCAN": [{"eV_higher": 0.88, "net_spin_moment_mu_B": 0, "new_bonds_angstrom": {"O174–H196": 0.97}}, {"eV_higher": 1.39, "net_spin_moment_mu_B": 0, "new_bonds_angstrom": {"Si103–O165": 1.75, "O127–H196": 0.96}, "broken_bonds_angstrom": {"Si103–O127": 3.63}}, {"eV_higher": 1.73, "net_spin_moment_mu_B": 0, "new_bonds_angstrom": {"O127–H196": 0.97}}, {"eV_higher": 1.95, "net_spin_moment_mu_B": 0, "new_bonds_angstrom": {"O149–H196": 1.02}}]}}, {"charge": "0", "formation_energy_eV": {"HSE06": 2.32, "HISS": 2.31, "r²SCAN": 2.27}, "in_HSE06": {"net_spin_moment_mu_B": 1, "atoms": [{"atom": "H196", "bonds_angstrom": {}, "iao_charge": 0.01}], "largest_move_of_a_host_atom_angstrom": {"within 5 Å": 0.04, "beyond": 0.02}, "hirshfeld_spins": {"H196": 0.84}, "hyperfine_couplings_MHz": [{"atom": "H196", "isotope": "H-1", "isotropic": 1461.2, "principal_values": [1460.8, 1461.2, 1461.5]}, {"atom": "O173", "isotope": "O-17", "isotropic": -10.2, "principal_values": [-12.8, -8.9, -8.8]}, {"atom": "O155", "isotope": "O-17", "isotropic": -6.6, "principal_values": [-10.3, -4.8, -4.7]}, {"atom": "O174", "isotope": "O-17", "isotropic": -6.3, "principal_values": [-9.1, -4.9, -4.9]}], "localised_orbitals": [{"eV": -1.03, "spin": "up", "filling": 1.0, "share_on_the_near_atoms": 0.34, "largest_shares": {"H196": 0.29, "O62": 0.06}}], "included_correction_for_periodic_images_eV": 0.0, "near_atoms_angstrom": {"H196": [0.0, 0.0, 0.0], "O155": [-2.58, 1.14, 0.29], "O173": [1.8, 2.06, -0.79], "O174": [1.67, -0.92, 2.16], "O127": [0.69, -1.73, -2.32], "O156": [1.96, -2.36, -0.01], "O67": [-2.68, -1.5, -0.02], "Si117": [-3.24, -0.06, -0.53], "O154": [-1.52, 1.01, 2.8], "Si114": [-2.41, 1.8, 1.76], "Si91": [2.77, -1.72, 1.25], "Si100": [1.42, -2.89, -1.44], "O147": [-3.05, 0.17, -2.12], "O179": [-0.92, -0.07, -3.62], "Si109": [2.81, 1.64, -1.99], "O182": [3.82, -0.58, 0.68], "O149": [2.28, 0.65, -3.14]}}, "change of HSE06's formation energy in a cell of twice the area, eV": 0.0, "higher_forms_without_the_electronic_search": {"r²SCAN": [{"eV_higher": 0.53, "net_spin_moment_mu_B": 1, "new_bonds_angstrom": {"O127–H196": 0.98}, "broken_bonds_angstrom": {"Si103–O127": 3.22}}, {"eV_higher": 0.63, "net_spin_moment_mu_B": 1, "new_bonds_angstrom": {"O127–H196": 0.96}, "broken_bonds_angstrom": {"Si103–O127": 3.73}}]}}, {"charge": "−1", "formation_energy_eV": {"HSE06": 4.02, "HISS": 4.54, "r²SCAN": 3.31}, "in_HSE06": {"net_spin_moment_mu_B": 0, "atoms": [{"atom": "H196", "bonds_angstrom": {"Si109": 1.472}, "iao_charge": -0.2}], "new_bonds_angstrom": {"Si109–H196": 1.47}, "largest_move_of_a_host_atom_angstrom": {"within 5 Å": 0.57, "beyond": 0.37}, "localised_orbitals": [{"eV": 0.26, "spin": "both", "filling": 1.0, "share_on_the_near_atoms": 0.94, "largest_shares": {"H196": 0.36, "O173": 0.25, "O149": 0.2, "Si109": 0.05}}], "included_correction_for_periodic_images_eV": 0.13, "near_atoms_angstrom": {"H196": [1.01, 0.82, -2.04], "O174": [1.83, -0.81, 2.07], "O173": [1.91, 2.14, -0.47], "O155": [-2.66, 1.23, 0.28], "O67": [-2.68, -1.39, -0.04], "O127": [0.73, -1.77, -2.39], "O156": [2.03, -2.35, -0.03], "Si117": [-3.23, 0.03, -0.64], "O154": [-1.55, 1.06, 2.77], "Si109": [2.37, 1.38, -1.99], "O147": [-2.78, 0.24, -2.16], "Si114": [-2.45, 1.86, 1.75], "Si100": [1.46, -2.9, -1.46], "Si91": [2.87, -1.77, 1.23], "O179": [-0.79, -0.13, -3.82], "O182": [4.13, -0.86, 0.7], "O149": [2.69, 0.54, -3.52]}}, "change of HSE06's formation energy in a cell of twice the area, eV": 0.04, "higher_forms_without_the_electronic_search": {"r²SCAN": [{"eV_higher": 0.13, "net_spin_moment_mu_B": 0, "new_bonds_angstrom": {"Si121–H196": 1.54}}, {"eV_higher": 0.27, "net_spin_moment_mu_B": 0, "new_bonds_angstrom": {"Si117–H196": 1.5}}, {"eV_higher": 0.44, "net_spin_moment_mu_B": 0, "new_bonds_angstrom": {"Si100–H196": 1.5}}, {"eV_higher": 0.54, "net_spin_moment_mu_B": 0, "new_bonds_angstrom": {"La6–O138": 2.95, "La8–O81": 2.65, "La32–O86": 2.78, "O69–Si105": 1.79, "Si109–H196": 1.46}, "broken_bonds_angstrom": {"La8–O168": 3.48, "La8–O195": 3.49, "La19–O177": 3.17, "La20–O73": 3.35, "O69–Si109": 2.61}}, {"eV_higher": 1.14, "net_spin_moment_mu_B": 0, "new_bonds_angstrom": {"La6–O176": 2.89, "Si103–H196": 1.45}, "broken_bonds_angstrom": {"La6–O137": 3.2, "Si103–O127": 3.49}}, {"eV_higher": 1.41, "net_spin_moment_mu_B": 0, "new_bonds_angstrom": {"Si103–H196": 1.5}}]}}], "agreement_of_the_functionals": {"formation_energies_of_one_sign": "3 of 3"}, "run_times": ["r²SCAN relaxation in our DFT code, 31 runs (195 to 196 atoms): 94 to 1,914 s each on 16 vCPUs (AMD EPYC, AMD EPYC 9755, Intel Xeon, Intel Xeon Platinum 8488C).", "search of the defect's forms with the learned potential PET-MAD, 2 runs (196 atoms): 289 to 357 s each on 16 vCPUs (AMD EPYC).", "r²SCAN single point with a search for lower states in our DFT code, 5 runs (195 to 196 atoms): 114 to 531 s each on 16 vCPUs (AMD EPYC, Intel Xeon).", "r²SCAN rough single points on the proposed forms in our DFT code, 8 runs (196 atoms): 98 to 482 s each on 16 vCPUs (AMD EPYC, Intel Xeon).", "relaxations with a learned potential, and not DFT, 6 runs (196 atoms): 7 to 20 s each on one shared H100.", "HSE06 relaxation in our DFT code, 4 runs (195 to 196 atoms): 438 to 1,799 s each on 16 vCPUs (AMD EPYC, AMD EPYC 9755, Intel Xeon 6975P-C).", "HSE06 single point with a search for lower states in our DFT code (195 atoms): 28 s on one H200.", "HSE06 single point with a search for lower states in our DFT code, 3 runs (196 atoms): 31 to 35 s each on one H100.", "HISS single point with a search for lower states in our DFT code, 3 runs (196 atoms): 600 to 1,154 s each on 32 vCPUs (AMD EPYC, Intel Xeon).", "HISS single point with a search for lower states in our DFT code (195 atoms): 43 s on one H200.", "TASK single point with a search for lower states in our DFT code, 4 runs (195 to 196 atoms): 116 to 327 s each on 16 vCPUs (AMD EPYC, Intel Xeon).", "HSE06 single point with a search for lower states in our DFT code (196 atoms): 2,951 s on 32 vCPUs (AMD EPYC).", "HSE06 relaxation in our DFT code, 4 runs (390 to 391 atoms): 36 to 59 s each on one H100."]}